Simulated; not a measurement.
{"formula": "CaAlSnH", "space_group": "P3m1", "property": "band gap", "method": {"name": "HSE06, without phonons or spin–orbit coupling, but for the values that name the coupling", "program": "dft", "known_error": "In our tests on 27 semiconductors to which it gave under 1 eV, HSE06 missed the measured gap by 0.2 eV on average."}, "notes": ["The change that spin–orbit coupling makes to the gap is from HSE06 made self-consistent with it.", "In our tests on 16 gaps under 4 eV, HSE06 with the coupling was 0.2 eV narrower than measured on average, and it can be 1 eV narrower in an ionic crystal."], "structure": {"cell": {"a": 4.409, "c": 4.91}, "sites": [["Ca", "1a", 0, 0, 0], ["Al", "1b", "1/3", "2/3", 0.4203], ["Sn", "1c", "2/3", "1/3", 0.5653], ["H", "1b", "1/3", "2/3", 0.072]], "relaxed_in": "r²SCAN", "starting_structure": "a calculated one, made by putting other elements into a structure from the Materials Project or the Crystallography Open Database and relaxing it with the learned potential PET-OMat"}, "values": {"band_gap_eV": 0.89, "gap_type": "indirect", "valence_top_at": "A", "conduction_bottom_at": "M", "least_direct_gap_eV": 1.66, "least_direct_gap_at": "M", "band_gap_with_spin_orbit_eV": 0.74, "least_direct_gap_with_spin_orbit_eV": 1.65}, "ground_state": {"method": "r²SCAN", "program": "dft", "energy_above_hull_meV_per_atom": 13, "band_gap_eV": 0.74, "band_gap_with_spin_orbit_eV": 0.59, "magnetic_order": "none"}, "run_times": {"this_property": ["HSE06 single point with band energies (4 atoms, 180 k-points, bands at 3 k-points): 14 s on 16 vCPUs (Intel Xeon).", "HSE06 single point (4 atoms, 4×4×4 k-mesh): 4 s on 16 vCPUs (Intel Xeon).", "HSE06+SOC single point (4 atoms, 4×4×4 k-mesh): 17 s on 16 vCPUs (Intel Xeon).", "Together these used 9.3 vCPU-minutes."]}}